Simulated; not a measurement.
{"material": "Tl(0001) on LaPO₄(001) (monazite structure)", "family": "metal films on oxides and halides", "design": {"metal": "Tl(0001)", "substrate": "LaPO4(001)"}, "interface": "Tl(0001) on LaPO₄(001) (monazite structure)", "metal_structure": "hcp", "model": "A clean film on a clean face, at 0 K. It is strained to a common cell with at least six of its atoms to a layer, and never to a smaller one or a multiple of that, even where the two lattices match, so it usually meets the face at many different sites. The work of adhesion is the work to part them, or twice the metal's surface energy if that is less. The contact angle follows from it by the Young–Dupré equation.", "method": "r²SCAN+rVV10 with PAW at 450 eV, in the DFT code. The learned potential PET-MAD searched for the face's reconstruction and the film's placing, and DFT relaxed the lowest that it found, with the ceramic's lower half held and the film's outer layers rigid. There is no dipole correction. Each material's crystal and surface energy, and an insulator's band edges, were calculated once beforehand, and aren't among this design's timed runs.", "check_against_measurements": {"summary": "The work of adhesion was compared with published wetting, mostly read at second hand (Harding 1970, Ogino 1973, Li 1992, Gladkikh 2015, and others). Nearly all is of liquid drops, whose works were divided by 0.78, the median ratio of the liquids' measured tensions to the calculated surface energies. On 46 pairs, changes were 0.73 J/m² off, against 0.84 for predicting none, but changes of substrate alone were no better than predicting none, and Fe, Co and Ni on silica came out about 1 J/m² too low. So the least change is supported only for a change of metal. A single contact angle, fitted to all pairs, does better, at 0.60. Pairs that reacted in the laboratory were left out, though some are allowed here, such as Ti on MgO. The angle was not scored, and the height and the barrier are unchecked. Three pairs that were found later, on Y₂O₃ and BaTiO₃, were missed by 0.4 to 0.6 J/m², and leave those figures nearly as they are. Only 16 of the listed crystals were compared, so the rest are unchecked, as are films of Sb, Bi and compounds.", "properties": {"work of adhesion": {"bar": "missed, with an error in a change of 0.73 J/m² where at most 0.45 was allowed, and 73% of signs right where 80% were needed", "least_change_taken_as_resolved": "0.8 J/m²"}}, "failed": {"a work of adhesion's change between two substrates": "an error in a change of 0.68 J/m², against a bar of 0.45 and 0.60 for predicting no change"}}, "work_of_adhesion_J_per_m2": 0.41, "work_to_part_J_per_m2": 0.41, "work_to_part_before_sides_relax_J_per_m2": 0.45, "work_to_part_by_PET_MAD_J_per_m2": 0.26, "given_back_as_sides_relax_J_per_m2": {"film": 0.01, "ceramic": 0.02}, "contact_angle_degrees": 97, "metal_surface_energy_J_per_m2": 0.47, "ceramic_surface_energy_mean_of_both_faces_J_per_m2": 0.88, "first_layer_above_highest_ceramic_atom_angstrom": 2.29, "first_layer_to_nearest_ceramic_atom": {"Tl–O": {"least_angstrom": 2.64, "mean_angstrom": 3.15, "film_atoms": 13, "film_atoms_near_the_least": 3, "near_means_within_angstrom": 0.35}, "Tl–P": {"least_angstrom": 3.66, "mean_angstrom": 4.12, "film_atoms": 13, "film_atoms_near_the_least": 5, "near_means_within_angstrom": 0.35}, "Tl–La": {"least_angstrom": 3.7, "mean_angstrom": 4.22, "film_atoms": 13, "film_atoms_near_the_least": 5, "near_means_within_angstrom": 0.35}}, "in_the_top_angstrom_of_a_cell_of_the_bare_face": "3 O and 1 P", "area_angstrom2": 137.6, "film_principal_strains": [0.04, -0.0343], "angle_as_laid_between_film_shortest_in_plane_bond_and_face_shortest_repeat_degrees": 8.8, "k_mesh": [3, 2, 1], "electron_barrier_with_HSE06_edges_eV": 2.67, "ceramic_HSE06_gap_on_its_mesh_eV": 7.56, "barrier_range_over_the_middle_atoms_eV": 0.26, "barrier_definition": "The bulk's HSE06 conduction edge, lined up on the electrostatic potential at the slab's middle atoms, less the slab's r²SCAN+rVV10 Fermi level. The range is the span of those atoms' line-ups. That span is between single sites of a thin, relaxed slab, and isn't the mean's error. In 173 test designs the innermost atoms alone moved the mean by at most about 0.25 eV.", "bulk_HSE06_and_r2SCAN_edges_seconds_on_16_CPUs": 391, "crystals": ["LaPO₄ is indexed in P21/c, with a = 6.492 Å, b = 7.067 Å, c = 8.277 Å, β = 126.6°, as DFT relaxed it. It started from the Crystallography Open Database's entry 9001647, which PET-MAD relaxed first."], "structure_relaxed_by_PET_MAD": {"cell_angstrom": [[6.492, 7.067, 0.0], [-12.985, 7.067, 0.0], [0.0, 0.0, 34.614]], "elements": ["O", "O", "O", "O", "O", "O", "O", "O", "O", "P", "P", "P", "La", "La", "La", "O", "O", "O", "O", "O", "O", "La", "La", "La", "P", "P", "P", "O", "O", "O", "O", "O", "O", "O", "O", "O", "O", "O", "O", "O", "O", "O", "O", "O", "O", "P", "P", "P", "La", "La", "La", "O", "O", "O", "O", "O", "O", "La", "La", "La", "P", "P", "P", "O", "O", "O", "O", "O", "O", "O", "O", "O", "O", "O", "O", "O", "O", "O", "O", "O", "O", "P", "P", "P", "La", "La", "La", "O", "O", "O", "O", "O", "O", "La", "La", "La", "P", "P", "P", "O", "O", "O", "O", "O", "O", "O", "O", "O", "O", "O", "O", "O", "O", "O", "O", "O", "O", "P", "P", "P", "La", "La", "La", "O", "O", "O", "O", "O", "O", "La", "La", "La", "P", "P", "P", "O", "O", "O", "O", "O", "O", "O", "O", "O", "Tl", "Tl", "Tl", "Tl", "Tl", "Tl", "Tl", "Tl", "Tl", "Tl", "Tl", "Tl", "Tl", "Tl", "Tl", "Tl", "Tl", "Tl", "Tl", "Tl", "Tl", "Tl", "Tl", "Tl", "Tl", "Tl", "Tl", "Tl", "Tl", "Tl", "Tl", "Tl", "Tl", "Tl", "Tl", "Tl", "Tl", "Tl", "Tl", "Tl", "Tl", "Tl", "Tl", "Tl", "Tl", "Tl", "Tl", "Tl", "Tl", "Tl", "Tl", "Tl"], "positions_angstrom": [[-2.747, 11.636, 5.5], [3.746, 4.569, 5.5], [-2.747, 4.569, 5.5], [-4.834, 13.046, 6.173], [1.658, 5.979, 6.173], [-4.834, 5.979, 6.173], [-2.872, 8.528, 6.116], [-9.364, 8.528, 6.116], [3.62, 8.528, 6.116], [-3.884, 11.866, 6.497], [2.609, 4.799, 6.497], [-3.884, 4.799, 6.497], [-7.214, 4.774, 6.806], [-7.214, 11.84, 6.806], [-0.722, 4.774, 6.806], [-0.865, 7.161, 6.893], [-7.358, 7.161, 6.893], [5.627, 7.161, 6.893], [-4.889, 10.677, 6.661], [1.604, 3.61, 6.661], [-4.889, 3.61, 6.661], [-5.006, 8.244, 7.192], [-11.499, 8.244, 7.192], [1.486, 8.244, 7.192], [-1.877, 8.285, 7.222], [-8.37, 8.285, 7.222], [-1.877, 1.218, 7.222], [-3.092, 12.118, 7.824], [3.401, 5.051, 7.824], [-3.092, 5.051, 7.824], [-0.953, 9.498, 7.559], [-7.445, 9.498, 7.559], [-0.953, 2.432, 7.559], [-2.699, 7.98, 8.509], [-9.191, 7.98, 8.509], [3.793, 7.98, 8.509], [-5.349, 13.504, 8.881], [1.144, 6.437, 8.881], [-5.349, 6.437, 8.881], [-7.199, 4.799, 9.354], [-7.199, 11.866, 9.354], [-0.707, 4.799, 9.354], [-5.318, 9.185, 9.42], [1.174, 2.118, 9.42], [1.174, 9.185, 9.42], [-6.325, 13.013, 9.961], [0.167, 5.946, 9.961], [-6.325, 5.946, 9.961], [-9.619, 5.952, 10.063], [3.365, 5.952, 10.063], [-3.127, 5.952, 10.063], [-3.387, 10.559, 10.309], [3.105, 3.492, 10.309], [-3.387, 3.492, 10.309], [-7.325, 7.02, 10.408], [5.66, 7.02, 10.408], [-0.832, 7.02, 10.408], [-1.141, 9.469, 10.437], [-7.633, 9.469, 10.437], [-1.141, 2.402, 10.437], [-4.416, 9.465, 10.63], [2.076, 2.398, 10.63], [2.076, 9.465, 10.63], [-5.423, 12.534, 11.097], [1.07, 5.467, 11.097], [-5.423, 5.467, 11.097], [-3.589, 8.242, 11.101], [-10.082, 8.242, 11.101], [2.903, 8.242, 11.101], [-5.395, 9.829, 11.758], [1.098, 2.762, 11.758], [1.098, 9.829, 11.758], [-7.852, 4.312, 12.106], [-7.853, 11.382, 12.107], [-1.361, 4.313, 12.106], [-9.684, 5.877, 12.777], [3.298, 5.879, 12.78], [-3.194, 5.878, 12.778], [-1.348, 8.643, 12.788], [-7.839, 8.645, 12.787], [-1.351, 1.574, 12.786], [-2.337, 11.735, 13.237], [4.154, 4.67, 13.239], [-2.337, 4.67, 13.237], [-5.607, 11.734, 13.391], [0.886, 4.668, 13.39], [-5.604, 4.668, 13.391], [-5.929, 7.123, 13.499], [-12.422, 7.121, 13.497], [0.563, 7.124, 13.506], [-3.352, 10.632, 13.584], [3.139, 3.567, 13.583], [-3.352, 3.566, 13.582], [-3.645, 8.178, 13.786], [-10.137, 8.179, 13.78], [2.847, 8.179, 13.785], [-0.438, 8.208, 13.93], [-6.928, 8.207, 13.926], [-0.436, 1.139, 13.924], [-7.922, 4.978, 14.438], [-7.925, 12.048, 14.44], [-1.431, 4.981, 14.437], [-6.057, 9.368, 14.503], [0.437, 2.302, 14.494], [0.432, 9.372, 14.505], [-1.399, 7.75, 15.039], [-7.887, 7.746, 15.035], [5.102, 7.751, 15.041], [-10.536, 6.155, 15.416], [2.454, 6.157, 15.426], [-4.044, 6.157, 15.421], [-5.807, 11.714, 16.357], [0.68, 4.651, 16.359], [-5.808, 4.655, 16.376], [-3.746, 9.05, 16.079], [-10.234, 9.041, 16.066], [-3.751, 1.98, 16.069], [-4.882, 12.924, 16.687], [1.608, 5.86, 16.692], [-4.877, 5.866, 16.699], [-8.211, 5.899, 16.685], [4.762, 5.895, 16.695], [-1.722, 5.894, 16.69], [-1.913, 10.524, 17.115], [-8.41, 10.52, 17.11], [-1.913, 3.451, 17.094], [-12.38, 6.987, 17.019], [0.604, 6.995, 17.016], [-5.883, 7.0, 17.022], [-6.111, 9.38, 17.068], [0.371, 2.301, 17.05], [0.38, 9.379, 17.069], [-2.902, 9.341, 17.347], [-9.398, 9.337, 17.338], [-2.906, 2.275, 17.337], [-3.895, 12.692, 17.813], [2.586, 5.62, 17.824], [-3.886, 5.64, 17.821], [-1.952, 8.171, 17.703], [-8.446, 8.171, 17.703], [-1.963, 1.104, 17.701], [-3.977, 9.615, 18.405], [-10.491, 9.609, 18.379], [-3.987, 2.567, 18.386], [-6.9, 16.23, 20.825], [-1.814, 19.984, 20.782], [-3.366, 16.802, 20.952], [-8.87, 18.947, 20.676], [-10.337, 15.605, 20.883], [-5.331, 19.496, 20.497], [-12.368, 18.34, 20.76], [-7.385, 22.214, 20.756], [-14.385, 21.103, 20.724], [-15.88, 17.88, 20.782], [-10.86, 21.621, 20.616], [-17.834, 20.573, 20.542], [-12.894, 24.319, 20.846], [-5.424, 17.423, 23.62], [-6.921, 14.19, 23.587], [-1.824, 17.977, 23.682], [-7.408, 20.144, 23.57], [-8.898, 16.901, 23.61], [-3.923, 20.564, 23.592], [-10.894, 19.566, 23.561], [-12.398, 16.303, 23.64], [-12.91, 22.276, 23.588], [-14.347, 19.029, 23.646], [-9.443, 22.826, 23.564], [-16.405, 21.692, 23.594], [-17.896, 18.525, 23.572], [-6.861, 16.217, 26.356], [-1.867, 20.022, 26.356], [-3.365, 16.76, 26.356], [-8.859, 18.935, 26.356], [-10.357, 15.673, 26.356], [-5.363, 19.478, 26.356], [-12.355, 18.391, 26.356], [-7.361, 22.196, 26.356], [-14.352, 21.109, 26.356], [-15.85, 17.848, 26.356], [-10.856, 21.653, 26.356], [-17.848, 20.566, 26.356], [-12.854, 24.371, 26.356], [-5.196, 17.485, 29.114], [-6.695, 14.223, 29.114], [-1.701, 18.029, 29.114], [-7.194, 20.203, 29.114], [-8.692, 16.942, 29.114], [-3.698, 20.747, 29.114], [-10.69, 19.66, 29.114], [-12.188, 16.398, 29.114], [-12.688, 22.378, 29.114], [-14.186, 19.116, 29.114], [-9.192, 22.921, 29.114], [-16.183, 21.834, 29.114], [-17.682, 18.572, 29.114]]}, "structure_relaxed_by_DFT": {"cell_angstrom": [[6.492, 7.067, 0.0], [-12.985, 7.067, 0.0], [0.0, 0.0, 34.614]], "elements": ["O", "O", "O", "O", "O", "O", "O", "O", "O", "P", "P", "P", "La", "La", "La", "O", "O", "O", "O", "O", "O", "La", "La", "La", "P", "P", "P", "O", "O", "O", "O", "O", "O", "O", "O", "O", "O", "O", "O", "O", "O", "O", "O", "O", "O", "P", "P", "P", "La", "La", "La", "O", "O", "O", "O", "O", "O", "La", "La", "La", "P", "P", "P", "O", "O", "O", "O", "O", "O", "O", "O", "O", "O", "O", "O", "O", "O", "O", "O", "O", "O", "P", "P", "P", "La", "La", "La", "O", "O", "O", "O", "O", "O", "La", "La", "La", "P", "P", "P", "O", "O", "O", "O", "O", "O", "O", "O", "O", "O", "O", "O", "O", "O", "O", "O", "O", "O", "P", "P", "P", "La", "La", "La", "O", "O", "O", "O", "O", "O", "La", "La", "La", "P", "P", "P", "O", "O", "O", "O", "O", "O", "O", "O", "O", "Tl", "Tl", "Tl", "Tl", "Tl", "Tl", "Tl", "Tl", "Tl", "Tl", "Tl", "Tl", "Tl", "Tl", "Tl", "Tl", "Tl", "Tl", "Tl", "Tl", "Tl", "Tl", "Tl", "Tl", "Tl", "Tl", "Tl", "Tl", "Tl", "Tl", "Tl", "Tl", "Tl", "Tl", "Tl", "Tl", "Tl", "Tl", "Tl", "Tl", "Tl", "Tl", "Tl", "Tl", "Tl", "Tl", "Tl", "Tl", "Tl", "Tl", "Tl", "Tl"], "positions_angstrom": [[-2.747, 11.636, 5.5], [3.746, 4.569, 5.5], [-2.747, 4.569, 5.5], [-4.834, 13.046, 6.173], [1.658, 5.979, 6.173], [-4.834, 5.979, 6.173], [-2.872, 8.528, 6.116], [-9.364, 8.528, 6.116], [3.62, 8.528, 6.116], [-3.884, 11.866, 6.497], [2.609, 4.799, 6.497], [-3.884, 4.799, 6.497], [-7.214, 4.774, 6.806], [-7.214, 11.84, 6.806], [-0.722, 4.774, 6.806], [-0.865, 7.161, 6.893], [-7.358, 7.161, 6.893], [5.627, 7.161, 6.893], [-4.889, 10.677, 6.661], [1.604, 3.61, 6.661], [-4.889, 3.61, 6.661], [-5.006, 8.244, 7.192], [-11.499, 8.244, 7.192], [1.486, 8.244, 7.192], [-1.877, 8.285, 7.222], [-8.37, 8.285, 7.222], [-1.877, 1.218, 7.222], [-3.092, 12.118, 7.824], [3.401, 5.051, 7.824], [-3.092, 5.051, 7.824], [-0.953, 9.498, 7.559], [-7.445, 9.498, 7.559], [-0.953, 2.432, 7.559], [-2.699, 7.98, 8.509], [-9.191, 7.98, 8.509], [3.793, 7.98, 8.509], [-5.349, 13.504, 8.881], [1.144, 6.437, 8.881], [-5.349, 6.437, 8.881], [-7.199, 4.799, 9.354], [-7.199, 11.866, 9.354], [-0.707, 4.799, 9.354], [-5.318, 9.185, 9.42], [1.174, 2.118, 9.42], [1.174, 9.185, 9.42], [-6.325, 13.013, 9.961], [0.167, 5.946, 9.961], [-6.325, 5.946, 9.961], [-9.619, 5.952, 10.063], [3.365, 5.952, 10.063], [-3.127, 5.952, 10.063], [-3.387, 10.559, 10.309], [3.105, 3.492, 10.309], [-3.387, 3.492, 10.309], [-7.325, 7.02, 10.408], [5.66, 7.02, 10.408], [-0.832, 7.02, 10.408], [-1.141, 9.469, 10.437], [-7.633, 9.469, 10.437], [-1.141, 2.402, 10.437], [-4.416, 9.465, 10.63], [2.076, 2.398, 10.63], [2.076, 9.465, 10.63], [-5.423, 12.534, 11.097], [1.07, 5.467, 11.097], [-5.423, 5.467, 11.097], [-3.589, 8.242, 11.101], [-10.082, 8.242, 11.101], [2.903, 8.242, 11.101], [-5.395, 9.829, 11.758], [1.098, 2.762, 11.758], [1.098, 9.829, 11.758], [-7.843, 4.318, 12.065], [-7.843, 11.386, 12.065], [-1.353, 4.317, 12.061], [-9.668, 5.887, 12.726], [3.316, 5.889, 12.725], [-3.178, 5.888, 12.724], [-1.349, 8.661, 12.731], [-7.84, 8.66, 12.733], [-1.351, 1.589, 12.732], [-2.334, 11.738, 13.195], [4.158, 4.674, 13.196], [-2.335, 4.673, 13.192], [-5.617, 11.731, 13.403], [0.878, 4.665, 13.401], [-5.615, 4.666, 13.402], [-5.938, 7.121, 13.447], [-12.432, 7.12, 13.448], [0.553, 7.123, 13.449], [-3.356, 10.639, 13.52], [3.137, 3.574, 13.521], [-3.356, 3.573, 13.521], [-3.651, 8.182, 13.756], [-10.14, 8.179, 13.751], [2.844, 8.18, 13.756], [-0.45, 8.202, 13.878], [-6.941, 8.2, 13.88], [-0.448, 1.134, 13.878], [-7.927, 4.965, 14.404], [-7.927, 12.039, 14.403], [-1.433, 4.97, 14.398], [-6.078, 9.355, 14.478], [0.417, 2.291, 14.469], [0.411, 9.358, 14.478], [-1.436, 7.717, 14.952], [-7.925, 7.712, 14.954], [5.065, 7.722, 14.962], [-10.54, 6.15, 15.332], [2.448, 6.153, 15.33], [-4.048, 6.156, 15.332], [-5.806, 11.72, 16.288], [0.685, 4.659, 16.282], [-5.804, 4.661, 16.29], [-3.73, 9.08, 16.0], [-10.22, 9.068, 15.985], [-3.732, 2.006, 15.996], [-4.881, 12.934, 16.61], [1.609, 5.874, 16.606], [-4.879, 5.877, 16.614], [-8.217, 5.902, 16.644], [4.759, 5.904, 16.651], [-1.73, 5.903, 16.635], [-1.891, 10.534, 17.062], [-8.389, 10.534, 17.04], [-1.89, 3.468, 17.034], [-12.378, 6.999, 16.93], [0.603, 7.008, 16.914], [-5.888, 7.009, 16.924], [-6.085, 9.393, 17.08], [0.4, 2.319, 17.06], [0.411, 9.395, 17.068], [-2.884, 9.354, 17.27], [-9.382, 9.357, 17.256], [-2.887, 2.296, 17.264], [-3.892, 12.703, 17.732], [2.591, 5.644, 17.733], [-3.89, 5.655, 17.735], [-1.943, 8.177, 17.619], [-8.445, 8.184, 17.626], [-1.957, 1.119, 17.634], [-3.964, 9.62, 18.325], [-10.479, 9.635, 18.29], [-3.973, 2.596, 18.303], [-6.945, 16.278, 20.667], [-1.903, 20.089, 20.573], [-3.378, 16.841, 20.858], [-8.942, 18.951, 20.547], [-10.419, 15.651, 20.799], [-5.372, 19.497, 20.475], [-12.391, 18.458, 20.508], [-7.429, 22.246, 20.613], [-14.395, 21.24, 20.566], [-15.877, 17.957, 20.631], [-10.904, 21.69, 20.574], [-17.87, 20.657, 20.485], [-12.905, 24.495, 20.636], [-5.329, 17.36, 23.356], [-6.8, 14.122, 23.282], [-1.677, 17.994, 23.36], [-7.276, 20.095, 23.267], [-8.747, 16.879, 23.345], [-3.818, 20.534, 23.324], [-10.79, 19.526, 23.279], [-12.317, 16.299, 23.344], [-12.788, 22.282, 23.299], [-14.202, 19.034, 23.304], [-9.3, 22.812, 23.304], [-16.284, 21.648, 23.331], [-17.759, 18.479, 23.291], [-6.884, 16.18, 25.929], [-1.89, 19.985, 25.929], [-3.388, 16.723, 25.929], [-8.882, 18.898, 25.929], [-10.38, 15.636, 25.929], [-5.386, 19.441, 25.929], [-12.378, 18.354, 25.929], [-7.384, 22.159, 25.929], [-14.376, 21.072, 25.929], [-15.874, 17.81, 25.929], [-10.88, 21.616, 25.929], [-17.871, 20.529, 25.929], [-12.877, 24.334, 25.929], [-5.22, 17.448, 28.688], [-6.718, 14.186, 28.688], [-1.724, 17.992, 28.688], [-7.217, 20.166, 28.688], [-8.716, 16.904, 28.688], [-3.721, 20.71, 28.688], [-10.713, 19.622, 28.688], [-12.211, 16.361, 28.688], [-12.711, 22.341, 28.688], [-14.209, 19.079, 28.688], [-9.215, 22.884, 28.688], [-16.207, 21.797, 28.688], [-17.705, 18.535, 28.688]]}, "run_times": ["search of a film's placings with PET-MAD (196 atoms): 217 s on 16 vCPUs (AMD EPYC).", "r²SCAN+rVV10 relaxation of a slab, 5 runs (52 to 196 atoms): 78 to 1,221 s each on 16 vCPUs (AMD EPYC).", "r²SCAN+rVV10 levels of a slab (196 atoms): 242 s on 16 vCPUs (AMD EPYC)."]}